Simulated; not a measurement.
{"formula": "C7H13N3O3", "space_group": "P2_1", "property": "electric field gradients and quadrupole couplings", "method": {"name": "r²SCAN+rVV10", "program": "dft", "known_error": "In our tests on 74 crystals, 83 quadrupole couplings of various elements lay typically 10% from the measured ones, and within 25% four times in five, though small ones can be far off."}, "notes": ["The gradients are for atoms at rest. Vzz is the tensor's principal value of largest size. A coupling is the size of eQVzz/h, for the isotope's tabulated quadrupole moment Q (Stone, IAEA, INDC(NDS)-0833, 2021). A site's number counts its element's sites in the structure's order.", "Our tests had no ²H, and no ¹⁴N in a molecule. Where water or a CH₃, NH₃ or NH₄ group turns, a measured coupling is an average, and can be far smaller.", "The remaining notes are on the crystal's structure and ground state.", "In a crystal of molecules, the gap in r²SCAN+rVV10 was typically 35 to 45% narrower than by G₀W₀ in our tests."], "caution": "Some of these results are doubtful; see the notes after them.", "structure": {"cell": {"a": 7.976, "b": 6.527, "c": 8.411, "beta": 97.59}, "sites": [["C", "2a", 0.0519, 0, 0.2853], ["C", "2a", 0.0646, 0.5355, 0.4623], ["C", "2a", 0.137, 0.4557, 0.9672], ["C", "2a", 0.1748, 0.9467, 0.0428], ["C", "2a", 0.2548, 0.491, 0.7142], ["C", "2a", 0.2751, 0.4655, 0.88], ["C", "2a", 0.4424, 0.9949, 0.704], ["H", "2a", 0.0623, 0.0927, 0.5742], ["H", "2a", 0.0794, 0.3893, 0.403], ["H", "2a", 0.1323, 0.911, 0.9179], ["H", "2a", 0.1576, 0.643, 0.4278], ["H", "2a", 0.2466, 0.0892, 0.0516], ["H", "2a", 0.2538, 0.8238, 0.0992], ["H", "2a", 0.3187, 0.3633, 0.2463], ["H", "2a", 0.3375, -0.0103, 0.6071], ["H", "2a", 0.3897, 0.3868, 0.4432], ["H", "2a", 0.3991, 0.9516, 0.8167], ["H", "2a", 0.4018, 0.4535, 0.9431], ["H", "2a", 0.5056, 0.6495, 0.2865], ["H", "2a", 0.5296, 0.7015, 0.6632], ["O", "2a", 0.1461, 0.4362, 0.1162], ["O", "2a", 0.1963, 0.0161, 0.3568], ["O", "2a", 0.374, 0.4983, 0.6292], ["N", "2a", 0.0244, 0.9677, 0.1225], ["N", "2a", 0.0892, 0.5117, 0.6362], ["N", "2a", 0.4252, 0.35, 0.3322]], "relaxed_in": "r²SCAN+rVV10", "starting_structure": "a measured one from the Crystallography Open Database"}, "values": {"sites": {"C1": {"Vzz_1e21_V_per_m2": 2.0, "asymmetry": 0.72}, "C2": {"Vzz_1e21_V_per_m2": 3.67, "asymmetry": 0.13}, "C3": {"Vzz_1e21_V_per_m2": -3.03, "asymmetry": 0.78}, "C4": {"Vzz_1e21_V_per_m2": 3.65, "asymmetry": 0.14}, "C5": {"Vzz_1e21_V_per_m2": -3.04, "asymmetry": 0.7}, "C6": {"Vzz_1e21_V_per_m2": -0.87, "asymmetry": 0.17}, "C7": {"Vzz_1e21_V_per_m2": 3.58, "asymmetry": 0.14}, "H1": {"Vzz_1e21_V_per_m2": 2.83, "asymmetry": 0.06, "isotope": "2H", "quadrupole_coupling_size_MHz": 0.196, "highest_NQR_line_MHz": 0.15}, "H2": {"Vzz_1e21_V_per_m2": 2.76, "asymmetry": 0.05, "isotope": "2H", "quadrupole_coupling_size_MHz": 0.19, "highest_NQR_line_MHz": 0.145}, "H3": {"Vzz_1e21_V_per_m2": 2.78, "asymmetry": 0.06, "isotope": "2H", "quadrupole_coupling_size_MHz": 0.192, "highest_NQR_line_MHz": 0.147}, "H4": {"Vzz_1e21_V_per_m2": 2.75, "asymmetry": 0.06, "isotope": "2H", "quadrupole_coupling_size_MHz": 0.19, "highest_NQR_line_MHz": 0.145}, "H5": {"Vzz_1e21_V_per_m2": 2.79, "asymmetry": 0.07, "isotope": "2H", "quadrupole_coupling_size_MHz": 0.193, "highest_NQR_line_MHz": 0.148}, "H6": {"Vzz_1e21_V_per_m2": 2.78, "asymmetry": 0.08, "isotope": "2H", "quadrupole_coupling_size_MHz": 0.192, "highest_NQR_line_MHz": 0.148}, "H7": {"Vzz_1e21_V_per_m2": 2.29, "asymmetry": 0.03, "isotope": "2H", "quadrupole_coupling_size_MHz": 0.158, "highest_NQR_line_MHz": 0.12}, "H8": {"Vzz_1e21_V_per_m2": 2.64, "asymmetry": 0.08, "isotope": "2H", "quadrupole_coupling_size_MHz": 0.183, "highest_NQR_line_MHz": 0.14}, "H9": {"Vzz_1e21_V_per_m2": 2.47, "asymmetry": 0.03, "isotope": "2H", "quadrupole_coupling_size_MHz": 0.171, "highest_NQR_line_MHz": 0.129}, "H10": {"Vzz_1e21_V_per_m2": 2.82, "asymmetry": 0.07, "isotope": "2H", "quadrupole_coupling_size_MHz": 0.195, "highest_NQR_line_MHz": 0.15}, "H11": {"Vzz_1e21_V_per_m2": 3.03, "asymmetry": 0.12, "isotope": "2H", "quadrupole_coupling_size_MHz": 0.209, "highest_NQR_line_MHz": 0.163}, "H12": {"Vzz_1e21_V_per_m2": 2.71, "asymmetry": 0.07, "isotope": "2H", "quadrupole_coupling_size_MHz": 0.187, "highest_NQR_line_MHz": 0.144}, "H13": {"Vzz_1e21_V_per_m2": 2.67, "asymmetry": 0.04, "isotope": "2H", "quadrupole_coupling_size_MHz": 0.184, "highest_NQR_line_MHz": 0.14}, "O1": {"Vzz_1e21_V_per_m2": -12.6, "asymmetry": 0.79, "isotope": "17O", "quadrupole_coupling_size_MHz": 7.82, "highest_NQR_line_MHz": 2.14}, "O2": {"Vzz_1e21_V_per_m2": -13.9, "asymmetry": 0.52, "isotope": "17O", "quadrupole_coupling_size_MHz": 8.59, "highest_NQR_line_MHz": 2.46}, "O3": {"Vzz_1e21_V_per_m2": -13.0, "asymmetry": 0.86, "isotope": "17O", "quadrupole_coupling_size_MHz": 8.02, "highest_NQR_line_MHz": 2.17}, "N1": {"Vzz_1e21_V_per_m2": -7.77, "asymmetry": 0.08, "Vzz_axis": "at 90° to its shortest bond (to C)", "isotope": "14N", "quadrupole_coupling_size_MHz": 3.84, "highest_NQR_line_MHz": 2.96}, "N2": {"Vzz_1e21_V_per_m2": -7.84, "asymmetry": 0.1, "Vzz_axis": "at 88° to its shortest bond (to C)", "isotope": "14N", "quadrupole_coupling_size_MHz": 3.87, "highest_NQR_line_MHz": 3.0}, "N3": {"Vzz_1e21_V_per_m2": 2.84, "asymmetry": 0.18, "Vzz_axis": "towards a neighbouring C", "isotope": "14N", "quadrupole_coupling_size_MHz": 1.41, "highest_NQR_line_MHz": 1.12}}}, "ground_state": {"method": "r²SCAN+rVV10", "program": "dft", "energy_above_hull_meV_per_atom": 120, "magnetic_order": "none"}, "notes_on_the_results": {"notes": ["By Löwdin's projections, N1's p orbital along the axis of Vzz holds 1.55 electrons, and the two across it 1.19 each on average; N2's p orbital along the axis of Vzz holds 1.56 electrons, and the two across it 1.19 each on average; N3's p orbital along the axis of Vzz holds 1.26 electrons, and the two across it 1.42 each on average. These counts move charge from anions to cations, so they compare only between sites with like neighbours, and to about 0.03 electron. In our tests such counts followed large changes of a gradient, but not always those of about 10%.", "Where the asymmetry is near 1, Vzz's sign and axis say little.", "The remaining notes are on the crystal's structure and ground state.", "Its volume ends 7% smaller and its cell's b ends 6% shorter than in the measured structure from which it began. The calculation leaves out thermal and zero-point expansion."]}, "run_times": {"this_property": ["r²SCAN+rVV10 single point with electric field gradients (52 atoms, 90 k-points): 22 s on 16 vCPUs (AMD EPYC).", "r²SCAN+rVV10 single point (52 atoms, 90 k-points): 31 s on 16 vCPUs (AMD EPYC).", "Together these used 14 vCPU-minutes."]}}